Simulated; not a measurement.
{"film": "amorphous InGaZnO₄ (cooled at 270 K/ps)", "defect": "an oxygen vacancy", "method": "Plane-wave PAW DFT in VASP 6.6.1, with the potentials In_d, Ga_d_GW, Zn, O and H, at 450 eV, in a periodic amorphous cell of about 72 metal atoms, made self-consistent at the one k-point (¼, ¼, ¼). Each run begins with a rough one in PBEsol, which in a charged cell gives a BRMIX warning, as it starts from neutral atoms. Every run is a single point at a structure that r²SCAN relaxed in our DFT code, in a cell that a learned potential had quenched. A defect's structure is a minimum from a search about one site. It needn't be the lowest there, nor its charge the stable one. The cell has one defect for about 100 O, and a uniform background cancels any charge. Its O are matched to the perfect film's by the least movement, which also names any vacant site, and a distance from the defect is from the nearest of that site and its H. r²SCAN and LAK are meta-GGAs, and HSE06 is a screened hybrid. A shift is a core electron's binding energy, as XPS sees it, less its element's mean in the perfect cell. An initial-state shift has no hole, and is that of the depth of r²SCAN's 1s level, for the metals too. A shift with the hole comes from the cost in total energy of taking an electron from one atom's O 1s, In 3d, Ga 2p or Zn 2p shell and out of the cell, while the valence electrons relax, without spin, and the atoms and the other core electrons are held. That cost less the 1s level's depth is set against its mean over eight O, or two atoms of that metal, drawn at random from the perfect cell, and the difference is added to the initial-state shift. A defect's cell is aligned with the perfect one on the levels of the half of the atoms that lie furthest from the defect. The atoms described are any hydroxyl's O, the nearest metal to any H on metal and, where electrons are trapped, the nearby metal or pair of metals whose spheres gain most s electrons in r²SCAN. Beside an H, those must also match the metals that hold the electrons in our DFT code. If that leaves no O or no metal, the most changed one is added, which is that within 4 Å whose 1s level the defect moves most, up or down. In, Ga and Zn count as bonded to O within 2.65, 2.35 and 2.5 Å, and to H within 2.45, 2.2 and 2.25, and H to O within 1.3.", "film's_making": "The film is modelled by 8 cubic, periodic and stoichiometric cells of 168 atoms, with no surface and no hydrogen of their own. A learned potential cooled each from a melt, at 270 K/ps from 1,900 to 700 K, at no pressure. r²SCAN relaxed the cells to zero pressure, though a cube keeps a shear stress of about 1 GPa, and aged them: it put a vacancy (neutral, and +2) or a proton at each O, or a hydride beside each metal atom, relaxed, undid that and relaxed again, and kept any form that was over 0.04 eV lower with no O–O or metal–metal bond. A wider search can still find lower ones. A sputtered or ALD film isn't made so, and its structure may differ.", "known_errors": "An initial-state shift can have the wrong sign beside a defect: in our first 450 or so defects, r²SCAN's hole added 0.4 to 1.0 eV at a hydroxyl, and took 0.3 to 1.0 eV from a metal with trapped electrons, 0.2 ± 0.1 from a hydride's metal and 0.1 ± 0.2 from an O beside a vacancy. Beside a charged defect that was alone, with no free carriers, the shifts would be roughly 0.2 eV higher for each positive charge and lower for each negative one, which can be 100% of them, and that isn't added. The few drawn atoms leave the zero of the shifts with a hole unsure by about 0.04 eV, or 8% of a shift of 0.5 eV. In five defects' cells, a cutoff of 600 eV or four k-points moved r²SCAN's shifts by at most 0.01 eV, or 2% of their mean size. Between gases, such shifts were within about 5% of those of PySCF with all electrons, though each metal had only two or three gases. No larger cell was tried, and no second code has repeated a film.", "lab_check": "Against hydroxyls' measured O 1s shifts in eight crystalline hydroxides and oxyhydroxides, r²SCAN's were 14% (0.16 eV) off on average, mostly too small, which passes our bar of 25%. LAK's and HSE06's were 12% off. In amorphous InGaZnO₄, ZnGa₂O₄ and ZnAl₂O₄, seven separations of O 1s from a metal's line, less the same in that metal's own oxide, were 92% (0.23 eV) off in r²SCAN, which misses that bar, though the sources themselves scatter by 0.1 to 0.3 eV. The shifts of metal–metal bonds in GaSe and InSe had the right sign and were 33% too small, but are too few for a test. No shift at a vacancy or a hydride was checked.", "series": "XPS shifts: oxygen vacancies in amorphous InGaZnO₄ (cooled at 270 K/ps)", "cell": {"name": "cell 8, site 107", "atoms_with_no_defect": "In24 Ga24 Zn24 O96", "side_Å": 12.96, "film's_density_g/cm³": 5.75}, "charge": "0", "metals_about_the_vacant_site_in_the_perfect_film": "InZn2", "atoms_within_4_Å_of_the_defect_or_described_below,_by_their_numbers_in_this_cell,_xyz_in_Å": "the vacant site: 0.00 0.00 0.00; Zn 69: 0.74 -0.87 1.22; Zn 51: 1.22 1.06 -0.41; In 2: -2.11 -1.32 -0.54; O 76: -2.54 0.59 -1.18; O 77: -0.74 -2.60 -1.31; O 90: -0.29 -2.28 2.15; O 140: 2.21 0.68 -2.17; O 152: 1.31 0.23 2.93; O 79: 0.71 3.09 -0.55; Zn 49: 0.73 0.95 -3.38; Ga 46: 2.20 1.73 2.24; O 102: 2.21 -2.38 1.58; O 83: 3.11 1.80 0.55; O 116: -0.69 -0.36 -3.59; O 115: -3.47 -1.03 1.03; Zn 61: -0.04 -2.24 -3.16; O 156: -0.58 2.36 -3.05; O 75: 0.86 2.94 2.50", "about_this_form": ["In r²SCAN this form's highest filled level lies 0.3 to 0.7 eV under the conduction edge. ", "The perfect film here is a lower form of the cell, to which the search for this defect led, though the drawn atoms are the first form's."], "atoms": [{"line": "O 1s of atom 77", "is": "the most changed O within 4 Å", "neighbours_(and_how_many_O_each_metal_has)": "Ga at 1.84 Å (4 O), Zn at 2.02 Å (4 O), In at 2.03 Å (4 O)", "from_the_defect_Å": 3.01, "in_the_perfect_film": "Ga at 1.83 Å (4 O), Zn at 1.98 Å (4 O), In at 2.08 Å (5 O)", "moved_from_there_Å": 0.09, "initial-state_shift_in_r²SCAN_eV": 0.15, "of_which_the_change_from_the_perfect_film_eV": 0.32, "shift_with_the_hole_eV": {"r²SCAN": 0.17, "LAK": 0.12, "HSE06": 0.15}}, {"line": "Zn 2p of atom 51", "is": "a metal with a share of the trapped electrons", "neighbours": "O at 2.06, 2.10 and 2.24 Å; nearest metal Zn at 2.57 Å", "from_the_defect_Å": 1.67, "in_the_perfect_film": "O at 1.89, 1.98, 1.99 and 2.18 Å; nearest metal Zn at 2.91 Å", "moved_from_there_Å": 0.34, "s_electrons_gained_in_r²SCAN": 0.09, "initial-state_shift_in_r²SCAN_eV": 0.67, "of_which_the_change_from_the_perfect_film_eV": 0.58, "shift_with_the_hole_eV": {"r²SCAN": 0.0, "LAK": 0.0, "HSE06": -0.07}}, {"line": "Zn 2p of atom 69", "is": "a metal with a share of the trapped electrons", "neighbours": "O at 1.98, 2.12 and 2.14 Å; nearest metal Zn at 2.57 Å", "from_the_defect_Å": 1.67, "in_the_perfect_film": "O at 1.87, 1.93, 2.03 and 2.04 Å; nearest metal Zn at 2.91 Å", "moved_from_there_Å": 0.26, "s_electrons_gained_in_r²SCAN": 0.06, "initial-state_shift_in_r²SCAN_eV": 0.4, "of_which_the_change_from_the_perfect_film_eV": 0.86, "shift_with_the_hole_eV": {"r²SCAN": -0.32, "LAK": -0.34, "HSE06": -0.4}}], "other_atoms_within_4_Å": {"columns": "the atom (and its neighbours), its distance from the defect in Å, its initial-state shift in r²SCAN, and the change in that from the perfect film, in eV", "rows": ["In 2 (4 O, was 5 O) 2.55 0.22 0.36", "O 76 (In3) 2.87 -0.24 -0.01", "O 90 (Ga2Zn) 3.15 -0.44 0.19", "O 140 (GaZn3) 3.17 0.51 0.19", "O 152 (InGaZn2) 3.22 0.39 0.06", "O 79 (Ga2Zn) 3.22 0.11 -0.11", "Zn 49 (4 O) 3.58 0.02 -0.08", "Ga 46 (4 O) 3.58 0.14 0.04", "O 102 (Ga2Zn2) 3.61 -0.07 -0.09", "O 83 (Ga2Zn2) 3.63 0.86 -0.09", "O 116 (InGaZn2) 3.67 -0.01 -0.10", "O 115 (In2Ga) 3.77 -0.18 0.18", "Zn 61 (4 O) 3.87 -0.41 -0.18", "O 156 (InGaZn) 3.90 -0.37 -0.31", "O 75 (InGa2) 3.95 -0.33 -0.12"]}, "initial-state_shifts_in_r²SCAN_of_the_cell's_95_O": {"mean_change_from_the_perfect_film_of_the_12_within_4_Å_eV": 0.01, "greatest_eV": {"here": 1.09, "at_the_same_sites_in_the_perfect_film": 1.02}, "number_over_+0.8_eV": {"here": 4, "at_the_same_sites_in_the_perfect_film": 4}}, "mean_seconds_for_one_hole_on_16_vCPUs,_with_the_last_two_starting_from_r²SCAN's_orbitals": {"the start in PBEsol": 269, "r²SCAN": 578, "LAK": 613, "HSE06": 2980}, "run_times": ["r²SCAN ground state, with core levels and field gradients, in VASP, 2 runs (167 to 168 atoms): 798 to 933 s each on 16 vCPUs (AMD EPYC).", "single points with a core hole in r²SCAN, then LAK, then HSE06, in VASP, 3 runs (167 atoms): 3,780 to 5,169 s each on 16 vCPUs (AMD EPYC, Intel Xeon).", "LAK ground state, with core levels and field gradients, in VASP (167 atoms): 852 s on 16 vCPUs (Intel Xeon).", "HSE06 ground state, with core levels and field gradients, in VASP (167 atoms): 3,327 s on 16 vCPUs (AMD EPYC)."]}